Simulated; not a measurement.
{"formula": "Ca2Au4Zn3Ga", "space_group": "P-4m2", "property": "relaxed structure and formation energy", "method": {"name": "r²SCAN", "program": "our DFT code", "known_error": "On alloys and other crystals with few anions or none in our tests, it missed measured formation enthalpies by 0.05 eV per atom and volumes by 1.5% on average. Its competing phases and elements may have used any of our builds. Put on one zero, their energies agreed within 0.13 meV per atom in nine of ten, but about one magnetic run in fifty ended in another state."}, "notes": ["A learned potential took the relaxation's first steps, and DFT finished it. No distortion of lower symmetry was looked for, except any that an order of spins or orbitals brings, so the crystal may be unstable against one.", "The values with spin–orbit coupling rest on a further run, with no atom moved. All the others leave it out. In our tests on six compounds, our DFT code and VASP differed by 0.01 eV per atom on average in the coupling's effect on the formation energy.", "The hull is built from a list of measured and predicted phases of these elements, in the same method. Most of those were relaxed by a learned potential and then loosely by DFT, which in a few left the potential's cell as it was.", "In our tests the cohesive energies of 22 transition metals missed by 0.4 eV per atom on average, and a compound carries its elements' errors in proportion.", "The states at the Fermi level are averaged over about 0.1 eV.", "A label such as Au1 counts that element's sites, in the structure's order.", "The formation energy is relative to fcc Ca, fcc Au, hcp Zn and α-Ga.", "Our list of phases has no other structure of this formula, so none was compared."], "structure": {"cell": {"a": 4.401, "c": 10.413}, "sites": [["Ca", "2g", 0, 0.5, 0.2475], ["Au", "1a", 0, 0, 0], ["Au", "1b", 0.5, 0.5, 0], ["Au", "2g", 0, 0.5, 0.6316], ["Zn", "1c", 0.5, 0.5, 0.5], ["Zn", "2g", 0, 0.5, 0.8709], ["Ga", "1d", 0, 0, 0.5]], "relaxed_in": "r²SCAN", "before_relaxation": {"source": "a calculated one from the Alexandria database", "space_group": "P-4m2", "cell": {"a": 4.545, "c": 10.166}, "sites": [["Ca", "2g", 0, 0.5, 0.2445], ["Au", "1a", 0, 0, 0], ["Au", "1b", 0.5, 0.5, 0], ["Au", "2g", 0, 0.5, 0.6269], ["Zn", "1c", 0.5, 0.5, 0.5], ["Zn", "2g", 0, 0.5, 0.8742], ["Ga", "1d", 0, 0, 0.5]]}}, "values": {"formation_energy_eV_per_atom": -0.54, "energy_above_hull_meV_per_atom": 28, "cohesive_energy_eV_per_atom": 3.05, "band_gap_eV": 0.0, "states_at_fermi_level_per_eV_per_atom": 0.38, "unenhanced_sommerfeld_coefficient_mJ_per_K2_per_mol_of_atoms": 0.89, "density_g_per_cm3": 9.34, "volume_Å3_per_atom": 20.16, "magnetic_order": "none", "formation_energy_with_spin_orbit_eV_per_atom": -0.554, "band_gap_with_spin_orbit_eV": 0.0, "states_at_fermi_level_with_spin_orbit_per_eV_per_atom": 0.38, "dimensions_of_bonding": 3, "is_polar": false, "nearest_neighbours_Å": {"Au–Zn": 2.49, "Au–Ga": 2.59, "Ca–Zn": 3.35}, "neighbours": {"Ca": "6 Zn (4 at 3.35 and 2 at 3.43 Å), 8 Au (4 at 3.36 and 4 at 3.39 Å) and 2 Ga at 3.43 Å", "Au1 and Au2": "4 Zn at 2.58 Å, 4 Au at 3.11 Å and 4 Ca at 3.39 Å [distorted cuboctahedron]", "Au3": "3 Zn (1 at 2.49 and 2 at 2.59 Å), 2 Ga at 2.59 Å and 4 Ca at 3.36 Å", "Zn1": "4 Au at 2.59 Å, 4 Ga at 3.11 Å and 4 Ca at 3.43 Å [distorted cuboctahedron]", "Zn2": "5 Au (1 at 2.49 and 4 at 2.58 Å) and 4 Ca at 3.35 Å", "Ga": "4 Au at 2.59 Å, 4 Zn at 3.11 Å and 4 Ca at 3.43 Å [distorted cuboctahedron]"}, "lowest_mixture_of_other_formulas": [{"formula": "Ca2Au6Zn3", "space_group": "R-3c", "share_of_atoms": 0.367, "formation_energy_eV_per_atom": -0.567, "structure_is_by_analogy": true}, {"formula": "CaAu2Zn4", "space_group": "P4_2/mnm", "share_of_atoms": 0.35, "formation_energy_eV_per_atom": -0.439, "structure_is_from": "Alexandria"}, {"formula": "CaAuGa", "space_group": "Imm2", "share_of_atoms": 0.2, "formation_energy_eV_per_atom": -0.776, "structure_is_by_analogy": true}, {"formula": "CaAu2Ga2", "space_group": "P4/nmm", "share_of_atoms": 0.083, "formation_energy_eV_per_atom": -0.605, "structure_is_by_analogy": true}], "energy_above_that_mixture_meV_per_atom": 28}, "notes_on_the_results": {"notes": ["The CaAuGa in the mixture lies 7 meV per atom below a measured form, which is in space group Pnma (COD 1510615).", "No lower state came from starting with parallel spins."]}, "run_times": {"relaxation_and_ground_state": ["The learned potential PET-MAD, first guess at the structure, which DFT may not use (10 atoms): 12 s on 4 vCPUs (AMD EPYC).", "Our DFT code, r²SCAN single point, 5 runs (10 atoms): from 18 s (75 k-points, spin-polarised) to 39 s (432 k-points) on 4 vCPUs (Intel Xeon), summing to 2.4 min.", "Our DFT code, r²SCAN relaxation, 2 runs (10 atoms): 16 s (432 k-points, 6 steps) and 20 s (196 k-points, 7 steps) on 16 vCPUs.", "Our DFT code, r²SCAN single point with band energies (10 atoms, 256 k-points, bands at 115 k-points): 22 s on 16 vCPUs (Intel Xeon).", "Our DFT code, r²SCAN single point with density of states (10 atoms, 147 k-points, 1,176-point k-mesh for the density of states): 20 s on 16 vCPUs (Intel Xeon).", "Our DFT code, r²SCAN+SOC single point with density of states (10 atoms, 147 k-points, 1,176-point k-mesh for the density of states): 81 s on 16 vCPUs (Intel Xeon).", "Together these used 53 vCPU-minutes."]}}